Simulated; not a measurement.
{"formula": "MgFeGe", "space_group": "P4/nmm", "property": "Bader charges", "method": {"name": "r²SCAN, with Bader's analysis of the density", "program": "our DFT code", "known_error": "In our tests on over 100 crystals, our DFT code's and VASP's mean charges of an element differed by 0.01 e in the median, and by about 0.3 e at most, in perchlorates, where our DFT code's match a calculation with all the electrons."}, "notes": ["A Bader charge is not an oxidation state: in a salt it's usually smaller, and in an alloy it also counts how the atoms share the space.", "Our own script averages the atoms' charges, and gives any maximum of the density on a bond between two like atoms of a non-metal or metalloid to those atoms.", "Electrons between the atoms, as in an electride, count as an atom's unless the density has a maximum there.", "The remaining notes are on the crystal's structure and ground state.", "r²SCAN puts the magnetic metals Cr, Fe and Co too low in energy beside many of their compounds, so one that has been made can seem unstable, most of all where that element is among its competing phases.", "r²SCAN can give a metal moments that are too large, or that the real one lacks, and can choose the wrong order."], "structure": {"origin_choice": 2, "cell": {"a": 3.816, "c": 6.598}, "sites": [["Mg", "2c", 0.25, 0.25, 0.3361], ["Fe", "2a", 0.75, 0.25, 0], ["Ge", "2c", 0.25, 0.25, 0.753]], "relaxed_in": "r²SCAN", "starting_structure": "a calculated one, made by putting other elements into a structure from the Materials Project or the Crystallography Open Database and relaxing it with the learned potential PET-OMat"}, "values": {"mean_charges_e": {"Mg": 1.59, "Fe": 0.0, "Ge": -1.6}, "mean_basin_volumes_Å3": {"Mg": 6.2, "Fe": 14.0, "Ge": 27.9}}, "ground_state": {"method": "r²SCAN", "program": "our DFT code", "energy_above_hull_meV_per_atom": 43, "magnetic_order": "ferromagnetic"}, "run_times": {"this_property": ["Our DFT code, r²SCAN single point with Bader charges (6 atoms, 1,024 k-points, spin-polarised): 49 s on 4 vCPUs (AMD EPYC)."]}}